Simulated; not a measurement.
{"formula": "Ba2ErCl7", "space_group": "P2_1/c", "property": "dielectric response", "method": {"name": "r²SCAN perturbation theory for the field, and r²SCAN+rVV10 finite displacements for the vibrations, at 0 K", "program": "our DFT code", "known_error": "In our tests against measurements, in r²SCAN, electronic permittivities of main-group and closed-shell compounds were typically 4% too high (65 crystals), and static ones under 20 were 4% off (85, mostly measured at room temperature), but no tested crystal had 4f in the core without being an oxide."}, "notes": ["The indices and the reflectance, at normal incidence, hold well below the gap and above the vibrations, and the polarisability is by Clausius and Mossotti's relation. A single permittivity is a mean over directions, and the single index and the reflectance follow from the mean electronic permittivity. The principal indices are listed lowest first, and the birefringence is their spread.", "Tensors have x along a and y in the plane of a and b, and a Born tensor is that of the atom at its site's listed position, with a row for each direction of the field. An element's sites are numbered in the structure's order.", "The listed frequencies are harmonic, at Γ and transverse, with each degenerate set given once. Stability away from Γ wasn't calculated.", "The remaining notes are on the crystal's structure and ground state.", "Er is calculated as trivalent, with its 4f electrons held in the core, so their moment and levels are left out. Its PAW file is pslibrary's, regenerated with an added f projector that was set by agreement with VASP.", "The gap in r²SCAN+rVV10 is usually too narrow, but the 4f levels that are left out, above all Pr's and Tb's, can really lie inside a wide gap, and make the real one narrower still."], "caution": "The crystal's structure or ground state is in some doubt; see the notes after the results.", "structure": {"cell": {"a": 6.74, "b": 15.465, "c": 10.463, "beta": 90.56}, "sites": [["Ba", "4e", 0.2363, 0.0611, 0.3238], ["Ba", "4e", 0.2366, 0.7201, 0.4506], ["Er", "4e", 0.283, 0.1268, 0.782], ["Cl", "4e", 0.0116, 0.2429, 0.3022], ["Cl", "4e", 0.0131, 0.105, 0.586], ["Cl", "4e", 0.2094, 0.5408, 0.2861], ["Cl", "4e", 0.2114, 0.1396, 0.0296], ["Cl", "4e", 0.3678, 0.5701, 0.6225], ["Cl", "4e", 0.5001, 0.2284, 0.2961], ["Cl", "4e", 0.4977, 0.6044, 0.9287]], "relaxed_in": "r²SCAN+rVV10", "starting_structure": "a measured one from the Crystallography Open Database"}, "values": {"static_permittivity": 8.71, "electronic_permittivity": 3.18, "ionic_permittivity": 5.54, "refractive_index": 1.78, "principal_refractive_indices": [1.77, 1.787, 1.791], "birefringence": 0.021, "reflectance_below_the_gap": 0.079, "electronic_polarisability_Å3_per_formula_unit": 27.4, "static_permittivity_tensor": [[9.35, 0, -0.23], [0, 8.38, 0], [-0.23, 0, 8.41]], "electronic_permittivity_tensor": [[3.14, 0, 0.03], [0, 3.19, 0], [0.03, 0, 3.2]], "born_charges_e": [{"site": "Ba1", "mean": 2.75, "tensor": [[2.55, -0.04, -0.04], [0.01, 2.95, 0.12], [0.03, 0.04, 2.74]]}, {"site": "Ba2", "mean": 2.74, "tensor": [[2.73, -0.08, 0.08], [-0.02, 2.6, -0.15], [0.02, -0.24, 2.88]]}, {"site": "Er", "mean": 3.56, "tensor": [[3.46, -0.05, 0.06], [-0.08, 3.64, 0.22], [0.06, 0.15, 3.59]]}, {"site": "Cl1", "mean": -1.31, "tensor": [[-1.32, -0.24, 0.04], [-0.24, -1.38, -0.02], [0.02, -0.06, -1.22]]}, {"site": "Cl2", "mean": -1.29, "tensor": [[-1.27, -0.04, -0.22], [-0.01, -1.19, -0.01], [-0.21, -0.01, -1.4]]}, {"site": "Cl3", "mean": -1.3, "tensor": [[-1.16, 0.26, -0.11], [0.22, -1.95, -0.16], [-0.12, -0.19, -0.81]]}, {"site": "Cl4", "mean": -1.3, "tensor": [[-1.13, 0.12, 0.22], [0.12, -0.79, 0.02], [0.21, 0.01, -1.97]]}, {"site": "Cl5", "mean": -1.27, "tensor": [[-1.44, -0.2, -0.24], [-0.23, -1.22, 0.35], [-0.25, 0.34, -1.14]]}, {"site": "Cl6", "mean": -1.3, "tensor": [[-1.23, 0.15, 0.05], [0.19, -1.54, -0.01], [0.04, 0, -1.14]]}, {"site": "Cl7", "mean": -1.28, "tensor": [[-1.2, 0.02, 0.15], [0.01, -1.12, 0.06], [0.2, 0.06, -1.53]]}], "infrared_active_frequencies_cm-1": [35, 46, 55, 59, 63, 66, 68, 69, 69, 77, 79, 85, 86, 87, 90, 95, 98, 102, 105, 107, 111, 113, 114, 119, 119, 124, 127, 137, 139, 143, 143, 146, 149, 155, 162, 170, 172, 178, 186, 189, 194, 195, 197, 208, 209, 211, 218, 221, 223, 226, 228, 229, 231, 238, 259, 262, 265], "permittivity_that_each_adds": [0.06, 0.01, 0.29, 0.05, 0.36, 0.02, 0.0, 0.19, 0.18, 0.01, 0.29, 0.14, 0.01, 0.1, 0.1, 0.04, 0.1, 0.19, 0.07, 0.02, 0.05, 0.15, 0.03, 0.02, 0.02, 0.07, 0.09, 0.04, 0.18, 0.65, 0.0, 0.3, 0.21, 0.54, 0.07, 0.1, 0.01, 0.12, 0.13, 0.01, 0.01, 0.12, 0.06, 0.01, 0.04, 0.12, 0.0, 0.0, 0.04, 0.0, 0.03, 0.01, 0.05, 0.03, 0.01, 0.0, 0.0], "other_optical_frequencies_cm-1": [40, 42, 46, 48, 53, 56, 57, 61, 62, 63, 68, 71, 75, 76, 79, 88, 89, 93, 95, 101, 102, 106, 110, 113, 117, 117, 125, 128, 130, 135, 140, 142, 150, 155, 155, 160, 161, 171, 171, 176, 180, 183, 184, 192, 197, 204, 210, 212, 214, 216, 220, 223, 223, 225, 231, 232, 233, 249, 263, 267], "highest_polar_longitudinal_frequency_cm-1": 266}, "ground_state": {"method": "r²SCAN+rVV10", "program": "our DFT code", "energy_above_hull_meV_per_atom": 0, "magnetic_order_without_4f_moments": "none"}, "notes_on_the_results": {"notes": ["Of the 5.54 that the ions add to the mean permittivity, 0.65 comes from the vibration at 143 cm⁻¹ (kinetic energy 69% Cl and 24% Er) and 0.54 from that at 155 cm⁻¹ (79% Cl and 11% Er). The lowest vibration that adds 0.1 or more is at 55 cm⁻¹ (63% Ba and 29% Cl), and adds 0.29. The polar vibrations' mean frequency, weighted by what each adds and taken over inverse squares, is 98 cm⁻¹. That leaves out those under 55 cm⁻¹, which together add only 0.07.", "The lowest optical vibration's kinetic energy is 43% Ba, 40% Cl and 16% Er, and the highest one's 100% Cl.", "The structure's symmetry forbids piezoelectricity.", "The remaining notes are on the crystal's structure and ground state.", "Learned potentials relaxed some other structures of this formula and put them higher, and DFT didn't calculate them, so one may still be lower."]}, "run_times": {"this_property": ["Our DFT code, r²SCAN+rVV10 finite-difference Γ-point phonons with their ground state (40 atoms, 12 k-points): 1.7 h on 16 vCPUs (Intel Xeon).", "Our DFT code, r²SCAN DFPT permittivity and Born charges with their ground state (40 atoms, 12 k-points): 15 min on 16 vCPUs (Intel Xeon).", "Together these used 32 vCPU-hours."]}}